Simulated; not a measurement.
{"formula": "RbPrIn2Br6", "space_group": "R3", "property": "refractive index and optical absorption", "method": {"name": "r²SCAN+rVV10 by independent particles, moved to HSE06's gap, without excitons, local fields, phonons or spin–orbit coupling", "program": "our DFT code", "known_error": "We have no test with 4f electrons held in the core, and in our tests on 54 other crystals with direct gaps over 1.2 eV, it missed the refractive index measured below the gap by 3% on average."}, "notes": ["The 4f electrons of Pr are held in the core, so every transition from or to them is missing, and the real crystal can absorb light below these onsets.", "Spin–orbit coupling, which is left out, may lower the onsets.", "The onsets share the error of HSE06's gap. In our tests on six semiconductors with 4f electrons in the core, HSE06's gap was narrower than the measured one, mostly an edge of absorption, by 0.35 eV on average and by up to 0.6.", "Coordinates of k are in the reciprocal axes of the conventional cell.", "The remaining notes are on the crystal's structure and ground state.", "Pr is calculated as trivalent, with its 4f electrons held in the core, so their moment and levels are left out. Its PAW file is pslibrary's, regenerated with an added f projector that was set by agreement with VASP.", "The gap in r²SCAN+rVV10 is usually too narrow, but the 4f levels that are left out, above all Pr's and Tb's, can really lie inside a wide gap, and make the real one narrower still."], "caution": "The crystal's structure or ground state is in some doubt; see the notes after the results.", "values": {"refractive_index_at_long_wavelengths": 1.97, "electronic_permittivity": 3.88, "refractive_index_at_589_nm": 2.06, "refractive_index_at_589_nm_by_polarisation": {"across c": 2.07, "along c": 2.03}, "birefringence_at_long_wavelengths": 0.033, "birefringence_at_589_nm": 0.042, "abbe_number": 15, "onset_of_direct_absorption_at_1_per_μm_eV": 4.03, "onset_above_band_gap_eV": 0.2, "onset_of_direct_absorption_at_10_per_μm_eV": 4.03, "direct_absorption_at_589_nm_per_μm": 0, "efficiency_of_an_ideal_solar_cell_0.5_μm_thick_by_direct_absorption_percent": 0.0}, "structure": {"cell": {"a": 8.367, "c": 18.758}, "sites": [["Rb", "3a", 0, 0, 0], ["Pr", "3a", 0, 0, 0.471], ["In", "3a", 0, 0, 0.2469], ["In", "3a", 0, 0, 0.767], ["Br", "9b", 0.0191, 0.7469, 0.3666], ["Br", "9b", 0.0027, 0.3988, 0.2115]], "relaxed_in": "r²SCAN+rVV10", "starting_structure": "a calculated one from the Alexandria database"}, "ground_state": {"method": "r²SCAN+rVV10", "program": "our DFT code", "energy_above_hull_meV_per_atom": 85, "magnetic_order_without_4f_moments": "none"}, "notes_on_the_results": {"notes": ["Every transition is moved up by 0.52 eV, which makes the least direct gap 4.03 eV, as in HSE06. The band gap in HSE06 is 3.83 eV, and without phonons nothing is absorbed between the two.", "The transition across r²SCAN+rVV10's least direct gap, at a point near k = (0.41, −0.26, 1.11), is weak: its Kane energy 2|p|²/m is 0.97 eV, as a mean over polarisations (1.4 across c and 0.18 along c). The first transition at that point whose mean Kane energy is 1 eV or more lies 0.26 eV higher. But absorption is strong just above that gap, so the transition across the least direct gap doesn't describe the edge.", "Up to 11 eV, the mean ε₂, smoothed by 0.1 eV, has peaks of 4.3 at 4.2 eV, 6.5 at 6.0 eV and 3.9 at 7.7 eV.", "The remaining notes are on the crystal's structure and ground state.", "The crystal's relaxation moved far from the starting structure."]}, "run_times": {"this_property": ["Our DFT code, HSE06 single point with band energies (10 atoms, 16 k-points, bands at 6 k-points): 51 s on 16 vCPUs (AMD EPYC).", "Our DFT code, r²SCAN+rVV10 single point with independent-particle optics (10 atoms, 50 k-points, 113 bands, k·p interpolation between the k-points): 24 s on 4 vCPUs (AMD EPYC).", "Our DFT code, r²SCAN+rVV10 single point with independent-particle optics (10 atoms, 50 k-points, 1 k-point for the optics, 35 empty bands): 27 s on 4 vCPUs (AMD EPYC).", "Together these used 17 vCPU-minutes."]}}